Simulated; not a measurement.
{"formula": "C12H8Br2FeN4", "space_group": "Pnnm", "property": "surface energy and band edges", "of": {"face": "(0 1 0)", "termination": "N, with H at 0.63 Å beneath it as cut"}, "method": {"name": "r²SCAN+rVV10 on a slab, with HSE06 for the band edges that are marked so", "program": "dft", "known_error": "Magnets with a gap are untested, and on ten faces of other crystals ionisation energies were on average 0.8 eV too low in r²SCAN and 0.4 eV off in HSE06, and up to 1.7 and 1.1 too low."}, "notes": ["The slab was started in the crystal's magnetic order, and no other was tried at the face.", "Layers, chains or molecules can stay where the learned potential left them, with forces under the limit, so the outer atoms' moves are unsure.", "The moments are sizes, for each element's outermost atoms, however deep those lie. Each is within a sphere whose radius is about 0.4 of its atom's shortest bond, so a change in that bond at the face changes the value by that alone.", "The cut breaks no bond between nearest neighbours.", "The slab's atoms weren't shaken in DFT, so any distortion that orders the orbitals at the face may have been missed. In our tests with a U on six faces whose ions have a choice of orbitals, shaking lowered two surface energies, by 12 and 23%.", "The slab is bare and stoichiometric. A learned potential (PET-OMat) chose its cut and starting positions, from which r²SCAN+rVV10 relaxed it, with its middle held. A reconstruction may have been missed.", "The remaining notes are on the crystal's structure and ground state.", "Without a U, the gap in r²SCAN+rVV10 of a compound with moments on an open d shell can be several times too narrow.", "r²SCAN+rVV10 can choose the wrong magnetic order, or give one to a crystal that really has none."], "caution": "The crystal's structure or ground state is in some doubt; see the notes after the results.", "structure": {"cell": {"a": 6.915, "b": 26.867, "c": 3.685}, "sites": [["Fe", "2a", 0, 0, 0], ["C", "4g", -0.0527, 0.2004, 0], ["C", "4g", 0.0142, 0.1125, 0], ["C", "4g", 0.0854, 0.1611, 0], ["C", "4g", 0.2853, 0.1689, 0], ["C", "4g", 0.3211, 0.0801, 0], ["C", "4g", 0.4027, 0.1272, 0], ["N", "4g", 0.1747, 0.7702, 0], ["N", "4g", 0.1289, 0.0726, 0], ["H", "4g", 0.1397, 0.8945, 0], ["H", "4g", 0.3438, 0.2062, 0], ["H", "4g", 0.4108, 0.047, 0], ["H", "4g", 0.4416, 0.869, 0], ["Br", "4g", 0.2561, 0.4711, 0]], "relaxed_in": "r²SCAN+rVV10", "starting_structure": "a measured one from the Crystallography Open Database", "slab": {"atoms": 216, "thickness_A": 53.7, "surface_cell": {"a": 7.37, "b": 7.84, "gamma": 61.9}}}, "values": {"surface_energy_J_per_m2": 0.15, "ionisation_energy_eV": 5.46, "electron_affinity_eV": 4.37, "ionisation_energy_hse06_eV": 6.43, "electron_affinity_hse06_eV": 3.86, "gap_at_face_eV": 1.09, "tensile_surface_stress_averaged_over_directions_N_per_m": 0.1, "outer_atoms_move_out_from_slab_middle_A": {"N": -0.31}, "moment_within_spheres_of_topmost_atoms_μB": {"Fe": 3.43}, "their_moment_within_spheres_in_the_crystal_μB": {"Fe": 3.43}}, "ground_state": {"method": "r²SCAN+rVV10", "program": "dft", "energy_above_hull_meV_per_atom": 290, "magnetic_order": "antiferromagnetic"}, "notes_on_the_results": {"notes": ["The remaining notes are on the crystal's structure and ground state.", "The crystal's relaxation moved far from the starting structure.", "Its volume ends 7% smaller than in the measured structure from which it began. The calculation leaves out thermal and zero-point expansion."]}, "run_times": {"this_property": ["The learned potential PET-OMat, first guess at the structure, which DFT may not use (108 atoms): 29 s on 4 vCPUs (Intel Xeon).", "The learned potential PET-OMat, screening and relaxations of candidate slabs, 2 runs: 13 s (at most 96 atoms) and 9.3 min (at most 200 atoms, 1 face) on 16 vCPUs (AMD EPYC).", "r²SCAN+rVV10 relaxation in a fixed cell, 2 runs (9 k-points, spin-polarised, cell with vacuum): 2.7 min (108 atoms, 8 steps) and 9.2 min (216 atoms, 14 steps) on 16 vCPUs.", "r²SCAN+rVV10 single point, 4 runs (spin-polarised): from 28 s (108 atoms, 4 k-points, cell with vacuum) to 6.6 min (216 atoms, 9 k-points, cell with vacuum) on 16 vCPUs, summing to 11 min.", "r²SCAN+rVV10 single point with band energies, 2 runs (9 k-points, spin-polarised): 31 s (108 atoms, bands at 1 k-point) and 8.2 min (216 atoms, bands at 20 k-points, cell with vacuum) on 16 vCPUs (Intel Xeon).", "HSE06 single point with band energies (108 atoms, 9 k-points, bands at 2 k-points, spin-polarised): 2.7 min on 32 vCPUs (AMD EPYC).", "HSE06 single point (108 atoms, 4 k-points, spin-polarised, cell with vacuum): 6.7 min on 16 vCPUs (Intel Xeon).", "Together these used 14 vCPU-hours."]}}